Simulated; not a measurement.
{"formula": "YAg2In", "space_group": "P6_3/mmc", "property": "electric field gradients and quadrupole couplings", "method": {"name": "r²SCAN", "program": "dft", "known_error": "In our tests on 74 crystals, 83 quadrupole couplings of various elements lay typically 10% from the measured ones, and within 25% four times in five, though small ones can be far off."}, "notes": ["The gradients are for atoms at rest. Vzz is the tensor's principal value of largest size. A coupling is the size of eQVzz/h, for the isotope's tabulated quadrupole moment Q (Stone, IAEA, INDC(NDS)-0833, 2021).", "Spin–orbit coupling is left out, which can move the gradients at and beside In. In our tests it moved some heavy elements' by next to nothing, and Bi's in Bi₂Se₃ by over half."], "caution": "Some of these results are doubtful; see the notes after them.", "values": {"sites": {"Y": {"Vzz_1e21_V_per_m2": -1.46, "asymmetry": 0.0}, "Ag": {"Vzz_1e21_V_per_m2": -1.33, "asymmetry": 0.0}, "In": {"Vzz_1e21_V_per_m2": 14.8, "asymmetry": 0.0, "Vzz_axis": "along c", "isotope": "115In", "quadrupole_coupling_size_MHz": 277, "highest_NQR_line_MHz": 46.1}}}, "structure": {"cell": {"a": 4.753, "c": 8.966}, "sites": [["Y", "2c", "1/3", "2/3", 0.25], ["Ag", "4f", "1/3", "2/3", 0.5911], ["In", "2a", 0, 0, 0]], "relaxed_in": "r²SCAN", "starting_structure": "a calculated one from the Open Quantum Materials Database"}, "ground_state": {"method": "r²SCAN", "program": "dft", "energy_above_hull_meV_per_atom": 38, "magnetic_order": "none"}, "notes_on_the_results": {"notes": ["By Löwdin's projections, In's p orbital along the axis of Vzz holds 0.79 electrons, and the two across it 0.98 each on average. These counts move charge from anions to cations, so they compare only between sites with like neighbours, and to about 0.03 electron. In our tests an imbalance of under 0.2 electron followed the gradient poorly.", "At Y and Ag, a coarser mesh of k-points may change the gradient by up to a quarter, or by 0.04 × 10²¹ V/m² where it is small.", "The remaining notes are on the crystal's structure and ground state.", "The crystal lies 38 meV per atom above another structure of this formula, a measured one (COD 1509655) in space group Fm-3m."]}, "run_times": {"this_property": ["r²SCAN single point with electric field gradients (8 atoms, 2,601 k-points): 18 s on 16 vCPUs (Intel Xeon).", "r²SCAN single point with electric field gradients (8 atoms, 1,372 k-points): 20 s on 4 vCPUs (AMD EPYC).", "r²SCAN single point (8 atoms, 726 k-points): 23 s on 4 vCPUs (AMD EPYC).", "Together these used 7.7 vCPU-minutes."]}}